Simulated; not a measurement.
{"formula": "Y2AgAl", "space_group": "P4/mmm", "property": "relaxed structure and formation energy", "method": {"name": "r²SCAN", "program": "dft", "known_error": "On alloys and other crystals with few anions or none in our tests, it missed measured formation enthalpies by 0.05 eV per atom and volumes by 1.5% on average. Its competing phases and elements may have used any of our builds. Put on one zero, their energies agreed within 0.13 meV per atom in nine of ten, but about one magnetic run in fifty ended in another state."}, "notes": ["A learned potential took the relaxation's first steps, and DFT finished it. No distortion of lower symmetry was looked for, except any that an order of spins or orbitals brings, so the crystal may be unstable against one.", "The hull is built from a list of measured and predicted phases of these elements, in the same method. Most of those were relaxed by a learned potential and then loosely by DFT, which in a few left the potential's cell as it was.", "In our tests the cohesive energies of 22 transition metals missed by 0.4 eV per atom on average, and a compound carries its elements' errors in proportion.", "The states at the Fermi level are averaged over about 0.1 eV.", "The formation energy is relative to hcp Y (ferromagnetic in r²SCAN, unlike the real metal; the moments lower that metal by about 40 meV per Y atom), fcc Ag and fcc Al."], "values": {"formation_energy_eV_per_atom": -0.376, "energy_above_hull_meV_per_atom": 25, "cohesive_energy_eV_per_atom": 4.05, "band_gap_eV": 0.0, "states_at_fermi_level_per_eV_per_atom": 0.77, "unenhanced_sommerfeld_coefficient_mJ_per_K2_per_mol_of_atoms": 1.81, "density_g_per_cm3": 5.41, "volume_Å3_per_atom": 24.0, "magnetic_order": "none", "dimensions_of_bonding": 3, "is_polar": false, "nearest_neighbours_Å": {"Y–Ag": 3.15, "Y–Al": 3.15}, "neighbours": {"Y": "4 Ag at 3.15 Å, 4 Al at 3.15 Å and 6 Y (2 at 3.60 and 4 at 3.65 Å)", "Ag": "8 Y at 3.15 Å and 2 Ag at 3.60 Å", "Al": "8 Y at 3.15 Å"}, "shortest_distances_of_other_pairs_Å": {"Al–Al": 3.6, "Ag–Al": 3.65}, "lowest_mixture_of_other_formulas": [{"formula": "YAg", "space_group": "Pm-3m", "share_of_atoms": 0.5, "formation_energy_eV_per_atom": -0.323, "structure_is_from": "the Materials Project"}, {"formula": "YAl", "space_group": "Pbcm", "share_of_atoms": 0.5, "formation_energy_eV_per_atom": -0.479, "structure_is_by_analogy": true}], "energy_above_that_mixture_meV_per_atom": 25}, "structure": {"cell": {"a": 5.162, "c": 3.604}, "sites": [["Y", "2e", 0, 0.5, 0.5], ["Ag", "1a", 0, 0, 0], ["Al", "1c", 0.5, 0.5, 0]], "relaxed_in": "r²SCAN", "before_relaxation": {"source": "a calculated one from the Alexandria database", "space_group": "P4/mmm", "cell": {"a": 5.182, "c": 3.609}, "sites": [["Y", "2e", 0, 0.5, 0.5], ["Ag", "1a", 0, 0, 0], ["Al", "1c", 0.5, 0.5, 0]]}}, "notes_on_the_results": {"notes": ["Another structure of this formula, one from Alexandria in space group P4/mmm too but with its atoms arranged differently, lies 15 meV per atom below the crystal. That structure has a formation energy of −0.391 eV per atom and 23.8 Å³ per atom, and is listed with 4 atoms in its primitive cell. On its own mesh of k-points, that structure's gap is zero in r²SCAN.", "No lower state came from starting with parallel or opposed spins."]}, "run_times": {"relaxation_and_ground_state": ["The learned potential PET-MAD, first guess at the structure, which DFT may not use (4 atoms): 5 s on 4 vCPUs (AMD EPYC).", "r²SCAN single point, 11 runs: from 5 s to 13 s (both of those: 4 atoms, 320 k-points, spin-polarised, light settings) on 4 vCPUs (Intel Xeon), summing to 1.7 min.", "r²SCAN relaxation (4 atoms, 384 k-points, 4 steps): 15 s on 4 vCPUs (Intel Xeon).", "r²SCAN relaxation (4 atoms, 2,106 k-points, 5 steps): 11 s on 16 vCPUs (Intel Xeon).", "r²SCAN single point with band energies (4 atoms, 448 k-points, bands at 228 k-points): 9 s on 4 vCPUs (Intel Xeon).", "Together these used 12 vCPU-minutes."]}}